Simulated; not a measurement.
{"formula": "NdPd2Si", "space_group": "Pnma", "property": "phonon-limited electrical resistivity", "method": {"name": "Harmonic phonons and their coupling to the electrons by linear response in r²SCAN, without spin–orbit coupling, and then the Boltzmann equation, whose result our own script scales to the converged plasma energy", "program": "our DFT code", "known_error": "In our tests it gave 0.35 to 1.6 times the measured resistivities of 37 compounds, and typically 0.85 times, but no crystal in those tests has 4f moments."}, "notes": ["The mesh of phonons stands for a supercell 11 Å wide. The electrons' smearing of 0.4 eV, with which the phonons were calculated, can hide a weak charge-density wave. For the sums over the Fermi surface, the phonons and their coupling were interpolated onto a much denser mesh.", "The resistivity that is given without an axis is the inverse of the conductivity's mean over directions, the mean free path is a mean too, and the plasma energy a root mean square.", "The mean free path isn't scaled to the converged plasma energy, and its convergence with the mesh for the Fermi surface wasn't checked. With an eighth of the points on the mesh for the Fermi surface, the resistivity comes out within 1%, and the wire's differs by under 1%. The full mesh's density of states is within 3% of the converged one. The phonons' own mesh wasn't refined. At q = (0, 0, 0.5), q = (0, 0.5, 0), q = (0.5, 0, 0) and q = (0.5, 0.5, 0.5) in the reciprocal axes of the cell that is given, where a distortion would double the primitive cell, the phonons are merely interpolated, so an instability there could be missed.", "The 4f moments of Nd, which would scatter the carriers too, are left out.", "In our tests on 20 superconductors, λ in r²SCAN was typically 1.5 times the value inferred from experiment.", "The remaining notes are on the crystal's structure and ground state.", "Nd is calculated as trivalent, with its 4f electrons held in the core, so their moment and levels are left out. Its PAW file is pslibrary's, regenerated with an added f projector that was set by agreement with VASP."], "structure": {"cell": {"a": 7.555, "b": 6.904, "c": 5.676}, "sites": [["Nd", "4c", 0.0311, 0.25, 0.1459], ["Pd", "8d", 0.1736, 0.0524, 0.5928], ["Si", "4c", 0.3745, 0.25, 0.8513]], "relaxed_in": "r²SCAN", "starting_structure": "a calculated one from the Materials Project"}, "values": {"resistivity_300K_microohm_cm": 96, "resistivity_by_axis_300K_microohm_cm": {"a": 82, "b": 75, "c": 180}, "resistivity_rise_300K_percent_per_K": 0.35, "resistivity_77K_microohm_cm": 18, "resistivity_of_8nm_wire_along_best_of_three_axes_300K_microohm_cm": 100, "current_weighted_mean_free_path_300K_nm": 3.6, "drude_lifetime_300K_fs": 9.2, "electronic_thermal_conductivity_by_wiedemann_franz_300K_W_per_m_K": 7.6, "plasma_energy_eV": 2.3, "plasma_energy_by_axis_eV": {"a": 2.6, "b": 2.6, "c": 1.7}, "root_mean_square_fermi_speed_1e6_m_per_s": 0.31, "states_of_both_spins_at_fermi_level_per_eV_per_atom": 0.42, "electron_phonon_coupling_lambda": 0.47, "transport_electron_phonon_coupling": 0.48, "phonon_energy_below_which_half_of_the_transport_coupling_lies_meV": 11, "phonon_energy_below_which_half_of_the_resistivity_at_77K_lies_meV": 9.2}, "ground_state": {"method": "r²SCAN", "program": "our DFT code", "energy_above_hull_meV_per_atom": 0, "magnetic_order_without_4f_moments": "none"}, "notes_on_the_results": {"notes": ["In μΩ cm, the resistivity is 1207 times the transport coupling, λ_tr, over the square of the plasma energy in eV, times 0.97 for how fully 300 K excites the phonons, and times 0.94 for the rest: the current favours the states that scatter least, and the bands change within kT of the Fermi level. The rise with temperature and the value at 77 K are by Ziman's formula, which at 77 K lay 10 to 80% above the full Boltzmann equation in our tests.", "The wire is a square one along b, the best of three directions at right angles, whose walls scatter every electron diffusely. Wires in other directions may differ: in our two tests on cubic metals, they gave up to 7% more in NiAl, and about twice as much in ReO₃."]}, "run_times": {"this_property": ["Our DFT code, r²SCAN single point (16 atoms, 36 k-points): 6 s on 4 vCPUs (AMD EPYC).", "Our DFT code, r²SCAN single point (16 atoms, 300 k-points): 16 s on 16 vCPUs (Intel Xeon).", "Our DFT code, r²SCAN relaxation (16 atoms, 144 k-points, 2 steps): 18 s on 16 vCPUs (Intel Xeon).", "Our DFT code, r²SCAN DFPT electron–phonon coupling with its ground state, Boltzmann resistivity and Eliashberg equations (16 atoms, 108 k-points, 4-point q-mesh, 2,048-point fine k- and q-mesh): 94 min on 60 vCPUs (Intel Xeon).", "Together these used 94 vCPU-hours."]}}